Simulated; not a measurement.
{"formula": "Mg3Pt3In", "space_group": "R-3m", "property": "Bader charges", "method": {"name": "r²SCAN, with Bader's analysis of the density", "program": "our DFT code", "known_error": "In our tests on over 100 crystals, our DFT code's and VASP's mean charges of an element differed by 0.01 e in the median, and by about 0.3 e at most, in perchlorates, where our DFT code's match a calculation with all the electrons."}, "notes": ["A Bader charge is not an oxidation state: in a salt it's usually smaller, and in an alloy it also counts how the atoms share the space.", "Our own script averages the atoms' charges, and gives any maximum of the density on a bond between two like atoms of a non-metal or metalloid to those atoms.", "Electrons between the atoms, as in an electride, count as an atom's unless the density has a maximum there.", "The values leave out spin–orbit coupling."], "values": {"mean_charges_e": {"Mg": 1.6, "Pt": -1.79, "In": 0.58}, "mean_basin_volumes_Å3": {"Mg": 6.0, "Pt": 30.0, "In": 18.8}}, "structure": {"cell": {"a": 8.952, "c": 5.471}, "sites": [["Mg", "9d", 0.5, 0, 0.5], ["Pt", "9e", 0.5, 0, 0], ["In", "3b", 0, 0, 0.5]], "relaxed_in": "r²SCAN", "starting_structure": "a calculated one from the Alexandria database"}, "ground_state": {"method": "r²SCAN", "program": "our DFT code", "energy_above_hull_meV_per_atom": 87, "magnetic_order": "none"}, "run_times": {"this_property": ["Our DFT code, r²SCAN single point with Bader charges (7 atoms, 9×9×9 k-mesh): 12 s on 4 vCPUs (AMD EPYC)."]}}